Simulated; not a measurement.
{"formula": "BeSnAs2", "space_group": "I-42d", "property": "Bader charges", "method": {"name": "r²SCAN, with Bader's analysis of the density", "program": "our DFT code", "known_error": "In our tests on over 100 crystals, our DFT code's and VASP's mean charges of an element differed by 0.01 e in the median, and by about 0.3 e at most, in perchlorates, where our DFT code's match a calculation with all the electrons."}, "notes": ["A Bader charge is not an oxidation state: in a salt it's usually smaller, and in an alloy it also counts how the atoms share the space.", "Our own script averages the atoms' charges, and gives any maximum of the density on a bond between two like atoms of a non-metal or metalloid to those atoms.", "The values leave out spin–orbit coupling.", "The remaining notes are on the crystal's structure and ground state.", "With spin–orbit coupling a gap in r²SCAN is usually too narrow, so it needn't be nearer the real one than the gap without."], "structure": {"cell": {"a": 5.613, "c": 11.295}, "sites": [["Be", "4a", 0, 0, 0], ["Sn", "4b", 0, 0, 0.5], ["As", "8d", 0.1974, 0.25, 0.125]], "relaxed_in": "r²SCAN", "starting_structure": "a calculated one from the Materials Project"}, "values": {"mean_charges_e": {"Be": 1.57, "Sn": 0.8, "As": -1.19}, "mean_basin_volumes_Å3": {"Be": 2.7, "Sn": 23.9, "As": 31.2}}, "ground_state": {"method": "r²SCAN", "program": "our DFT code", "energy_above_hull_meV_per_atom": 0, "magnetic_order": "none"}, "notes_on_the_results": {"notes": ["The remaining notes are on the crystal's structure and ground state.", "At its size, the gap in r²SCAN is typically 20 to 40% too narrow, by our tests, and can be under half the real one."]}, "run_times": {"this_property": ["Our DFT code, r²SCAN single point with Bader charges (8 atoms, 200 k-points): 17 s on 4 vCPUs (AMD EPYC)."]}}